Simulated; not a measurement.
{"formula": "Cs2BeCrSe4", "space_group": "Fddd", "property": "refractive index and optical absorption", "method": {"name": "r²SCAN+rVV10 by independent particles, moved to HSE06's gap, without excitons, local fields, phonons or spin–orbit coupling", "program": "dft", "known_error": "We have no test on magnets, and in our tests on 54 other crystals with direct gaps over 1.2 eV, it missed the refractive index measured below the gap by 3% on average."}, "notes": ["HSE06 can open a false gap in a magnetic chalcogenide, pnictide or intermetallic compound of V, Cr, Fe, Co or Ni that is really a metal, or make a real gap far too wide: in one of our tests three times the measured one.", "The onsets share the error of HSE06's gap. In our tests on 44 magnetic insulators of 3d metals, HSE06 missed the measured gap, mostly an edge of absorption, by 0.7 eV on average, and was usually too wide.", "Coordinates of k are in the reciprocal axes of the conventional cell.", "The remaining notes are on the crystal's structure and ground state.", "Without a U, the gap in r²SCAN+rVV10 of a compound with moments on an open d shell can be several times too narrow.", "r²SCAN+rVV10 can choose the wrong magnetic order, or give one to a crystal that really has none."], "caution": "Some of these results are doubtful; see the notes after them.", "values": {"refractive_index_at_long_wavelengths": 2.26, "electronic_permittivity": 5.11, "refractive_index_at_589_nm": 2.25, "refractive_index_at_589_nm_by_polarisation": {"along a": 1.89, "along b": 2.55, "along c": 2.28}, "birefringence_at_long_wavelengths": 0.322, "birefringence_at_589_nm": 0.663, "abbe_number": null, "onset_of_direct_absorption_at_1_per_μm_eV": 1.53, "onset_above_band_gap_eV": 0.04, "onset_of_direct_absorption_at_10_per_μm_eV": 1.82, "direct_absorption_at_589_nm_per_μm": 5.5, "efficiency_of_an_ideal_solar_cell_0.5_μm_thick_by_direct_absorption_percent": 30.0}, "structure": {"origin_choice": 2, "cell": {"a": 5.75, "b": 13.884, "c": 25.064}, "sites": [["Cs", "16g", 0.125, 0.125, 0.447], ["Be", "8a", 0.125, 0.125, 0.125], ["Cr", "8b", 0.125, 0.125, 0.625], ["Se", "32h", 0.1193, 0.2862, 0.324]], "relaxed_in": "r²SCAN+rVV10", "starting_structure": "a calculated one from the Alexandria database"}, "ground_state": {"method": "r²SCAN+rVV10", "program": "dft", "energy_above_hull_meV_per_atom": 36, "magnetic_order": "ferromagnetic", "kind_of_order_is_decided_in_this_method": false}, "notes_on_the_results": {"notes": ["Every transition is moved up by 0.83 eV, which makes the least direct gap 1.51 eV, as in HSE06. That is also its band gap, to within 0.02 eV.", "The transition across r²SCAN+rVV10's least direct gap, at a point near k = (0.45, 0, 0), is weak: its Kane energy 2|p|²/m is 0.02 eV, as a mean over polarisations (0.05 along a, 0.00 along b and 0.00 along c). The first transition at that point whose mean Kane energy is 1 eV or more lies 2.62 eV higher.", "Some polarisation reaches 1 per μm at 1.51 eV, and at 1.97 eV all of them do, a spread of 0.46 eV. By axis, it is first reached at 1.51 eV along a, 1.97 eV along b and 1.53 eV along c.", "Up to 9 eV, the mean ε₂, smoothed by 0.1 eV, has peaks of 2.6 at 1.9 eV, 5.8 at 4.8 eV and 4.6 at 7.5 eV.", "Light of 589 nm lies above the direct gap, so the index there is the real part of a complex one, which we haven't tested and which can change fast with the wavelength. The mean index rises by 0.0126 from 656 to 486 nm, for an Abbe number of 100.0, which doesn't count, since the crystal absorbs at or near those wavelengths.", "Sunlight (AM1.5G) offers 29.2 mA/cm² above the band gap of 1.49 eV, of which a film 500 nm thick on a mirror, with no reflection at its front, absorbs 27.3. With only the radiative loss of a perfect absorber with that gap, a film's efficiency would be 30.0%. That is as uncertain as the absorption near the edge.", "The shift exceeds the gap that it corrects, so the strength of the absorption near the edge is uncertain. Where that absorption is strong, the index is uncertain too, even at long wavelengths. In a magnet one shift for all transitions is crude, and those within an ion's own shell, which colour many such crystals, are missing.", "The remaining notes are on the crystal's structure and ground state.", "The magnetic order is undecided, since the lowest states are too close to rank with confidence."]}, "run_times": {"this_property": ["HSE06 single point with band energies (16 atoms, 24 k-points, bands at 3 k-points, spin-polarised): 90 s on 32 vCPUs (Intel Xeon).", "r²SCAN+rVV10 single point with independent-particle optics (16 atoms, 120 k-points, 197 bands, k·p interpolation between the k-points, spin-polarised): 1.9 min on 16 vCPUs (Intel Xeon).", "r²SCAN+rVV10 single point with independent-particle optics (16 atoms, 120 k-points, 1 k-point for the optics, 36 empty bands, spin-polarised): 85 s on 16 vCPUs (Intel Xeon).", "Together these used 1.7 vCPU-hours."]}}